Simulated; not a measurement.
{"subject": "A step of wet etching: the Ge–O bond of Ge(OH)₃–OSiH₃, attacked in water by two HF, with 3 further water molecules", "context": "The cluster is a free molecule that stands for one site of SiGe's oxide, with no lattice to hold it. The etchant is met in concentrated HF. Clusters and etchants are crossed systematically, so this needn't be a workable etch, and one step's rate isn't a film's etch rate.", "cluster_smiles": "[OH][Ge:1]([OH])([OH])[O:2][SiH3]", "etchant_smiles": "[FH:3].F", "numbered_atoms": "1 is the centre, 2 leaves it, and 3 or an atom like it attacks. Protons on N, O, S and halogens are free to move, so the names are of the starting forms.", "total_charge": 0, "method": {"search": "A learned potential (OrbMol-v2), with a correction for the solvent that we fitted to DFT, searched at random for the complexes, intermediates and saddles, with protons passing directly or by way of the other molecules. It kept only paths on which the named etchant breaks the named bond, though a water may bind the centre too, and which leave the cluster's other bonds whole. So an attack by another of the molecules, on another bond or on a capping group may be faster. Most of that search ran on a quicker network that we taught to copy the potential, which then refined the lowest. All structures are closed shells, so no path by way of radicals, or of the solid's own electrons and holes, was searched.", "structures_and_vibrations": "B3LYP-D4 in PySCF, in a C-PCM continuum of water with SMD's radii (but at least 2 Å for metals), then converged the lowest candidates, followed each saddle downhill to both its ends by relaxations in short steps, and gave the vibrations, by differences of its forces. Its basis is def2-SVP on H to F, and def2-TZVP on heavier atoms without the main groups' f functions, with diffuse functions on N, chalcogens and halogens. Every structure, vibration and energy here is from DFT or beyond. ", "energies": "Final energies are single points by PySCF, in the def2-TZVPD basis with density fitting, in SMD's continuum of water at 25 °C, with SMD18's radii for Br and I and at least 2 Å for each metal. Elements past Kr have def2's scalar-relativistic core potentials, and there is no other relativity, no spin–orbit coupling and no counterpoise correction. The second continuum is C-PCM, with 1.2 times the van der Waals radii (1.32 Å for H, and at least 2.4 Å for metals) and no surface tensions. The values in a vacuum are on the same structures. There most ions with two or more negative charges don't bind their last electrons, which only the basis holds in. CCSD(T) is a composite estimate of its basis limit in a vacuum, with ωB97M-V's solvation energy added: Hartree–Fock in quadruple zeta, MP2's correlation extrapolated from triple and quadruple zeta (both by PySCF), and Psi4's DLPNO-CCSD(T) less its local MP2 in triple zeta, with its normal cut-offs, but for a tight one on pairs and looser ones on triples. The bases are jun-cc-pV(n+d)Z for H, B to F and Al to Cl, cc-pwCVnZ for the d block, and aug-cc-pwCVnZ less its highest diffuse shell for the heavier p block, with core potentials from Cu on. The d block's outer cores and the heavier p block's d shells are correlated, and other cores are frozen. On 14 small reactions of ours, the local approximation was 0.014 eV (0.6% of their mean size) from canonical CCSD(T) on average, and at most 0.04 eV (3%), and bound every complex a little too weakly.", "charges_and_bond_orders": "Charges, Wiberg's bond orders (both in intrinsic atomic orbitals) and frontier levels are ωB97M-V's in SMD. Atoms are numbered by their lines in that point's own structure, and angles are in degrees.", "free_energies": "A free energy adds to each method's energy the zero-point and thermal terms of a rigid rotor and harmonic oscillator, with Grimme's free-rotor entropy for soft modes, at 1 mol/L. Each state is the lowest arrangement that was found for it, with no symmetry number or entropy of conformers, so values are for one bond. Changes of conformer and of hydrogen bonds, the moves of protons away from an intermediate's centre or within the reactants' and products' complexes, and a metal's uptake of water are all taken to be fast.", "barriers_and_rates": "The barrier is the largest rise in free energy along the path, from the separate reactants, their complex, or any intermediate that is reached before that rise's top. B3LYP-D4, with estimated thermal terms, judges which minima off the path are so reached. But where such a minimum seemed deep enough to raise the barrier, and its way in lay within about 30 kJ/mol of that top, ωB97M-V at 25 °C settles it for all methods. Every method's barrier is along the path that is lowest by ωB97M-V, which needn't be its own lowest. Rates are Eyring's, with no tunnelling or recrossing. The continuum is that of pure water at 25 °C at every temperature, which is a rough stand-in for a hot or concentrated bath, and its own entropy is counted in the energy. Bringing molecules together costs a gas's entropy here, so a barrier from the separate reactants probably grows too fast with temperature, by roughly 15 kJ/mol in 100 K, and these rates give no reliable activation energy."}, "known_errors": "These calculations missed their check against measurements, in every method. On 31 measured rates of molecules in water, ωB97M-V's barriers are 13 kJ/mol (17%) off on average, which is over a hundredfold in rate. It orders 49 of 53 clearly different pairs of molecules' rates rightly, but its differences are about as far off as the measured ones are large. Against 19 etch rates of Si, Ge and their compounds, each taken as one site's barrier, it's 27 kJ/mol (30%) off, and orders only 16 of 21 clear pairs rightly, so it doesn't predict selectivities. Its 22 activation energies are 30 kJ/mol (51%) too low on average. No molecule tested an oxidation, fluoride's attack on Si, or any bond of Si or Ge but Si–O, and nothing tested HfO₂, ZrO₂, a low-k film or any III–V compound but AlN. In our own tests, three new searches in place of the one, with an earlier and less thorough way of following them up, moved 102 barriers by 4 kJ/mol (6%) on average, 13 of them by over 10, and by at most 26. Converging and vibrating the structures again in a triple-zeta basis on every atom moved 21 smaller cases' barriers by 1.2 kJ/mol (1.4%) on average, and by at most 4. The forces leave out the grid's response. Adding it, on a finer grid, moved 34 structures' free energies by 0.3 kJ/mol on average (0.4% of a typical barrier), and by at most 3.", "separate_reactants": {"about": "The zero of every level is the cluster alone at 1 mol/L, and the etchant together with its waters at 1 mol/L, each in the continuum. That leaves out the coming together of HF and HF from a dilute bath, whose free energy is +4 kJ/mol by ωB97M-V at 1 mol/L, from three waters round each.", "cluster": {"centre": "Ge2", "centre's_charge": 1.8, "centre's_neighbours": [{"atoms": "Ge2–O5", "group": "O(Si), which leaves", "length_ang": 1.762, "bond_order": 0.74, "charge": -0.98, "hydrogen_bonds_accepted": 0}, {"atoms": "Ge2–O1", "group": "OH", "length_ang": 1.772, "bond_order": 0.78, "charge": -0.86, "hydrogen_bonds_accepted": 0, "angle_from_the_leaving_atom": 102}, {"atoms": "Ge2–O3", "group": "OH", "length_ang": 1.771, "bond_order": 0.78, "charge": -0.87, "hydrogen_bonds_accepted": 0, "angle_from_the_leaving_atom": 113}, {"atoms": "Ge2–O4", "group": "OH", "length_ang": 1.771, "bond_order": 0.78, "charge": -0.87, "hydrogen_bonds_accepted": 0, "angle_from_the_leaving_atom": 112}], "highest_filled_eV": -11.138, "lowest_empty_eV": 0.47, "imaginary_modes_counted_as_real_per_cm": ["2i"]}, "etchant_with_its_waters": {"molecules": "2 HF + 3 H₂O", "highest_filled_eV": -11.835}}, "mechanism": "associative: the centre takes a new group, and the bond breaks afterwards", "lowest_path_found": [{"point": "the reactants' complex", "molecules": "GeSiH₆O₄ + HF₂⁻ + H₃O⁺ + 2 H₂O", "free_energy_at_25_C_kJ_per_mol": {"ωB97M-V": 31.2, "PBE0-D3(BJ)": 24.8, "r²SCAN-D4": 21.3, "LC-ωPBE-D3(BJ)": 31.7}, "energy_without_thermal_terms_by_ωB97M-V_kJ_per_mol": -39.7, "centre": "Ge2", "centre's_charge": 1.8, "centre's_neighbours": [{"atoms": "Ge2–O5", "group": "O(Si), which leaves", "length_ang": 1.755, "bond_order": 0.77, "charge": -0.97, "hydrogen_bonds_accepted": 0}, {"atoms": "Ge2–O1", "group": "OH", "length_ang": 1.793, "bond_order": 0.71, "charge": -0.83, "hydrogen_bonds_accepted": 1, "angle_from_the_leaving_atom": 110}, {"atoms": "Ge2–O3", "group": "OH", "length_ang": 1.768, "bond_order": 0.78, "charge": -0.85, "hydrogen_bonds_accepted": 1, "angle_from_the_leaving_atom": 108}, {"atoms": "Ge2–O4", "group": "OH", "length_ang": 1.762, "bond_order": 0.82, "charge": -0.87, "hydrogen_bonds_accepted": 0, "angle_from_the_leaving_atom": 107}]}, {"point": "saddle 1", "what": "Between the two ends of its descents, Ge2–F7 forms and H18 moves from F7 to F8.", "unstable_mode_per_cm": "116i", "that_mode_mostly_changes": ["Ge2–F7"], "free_energy_at_25_C_kJ_per_mol": {"ωB97M-V": 38.9, "PBE0-D3(BJ)": 40.6, "r²SCAN-D4": 28.7, "LC-ωPBE-D3(BJ)": 44.1, "ωB97M-V in C-PCM": 44.6}, "energy_without_thermal_terms_by_ωB97M-V_kJ_per_mol": -34.9, "centre": "Ge2", "centre's_charge": 1.76, "centre's_neighbours": [{"atoms": "Ge2–O5", "group": "O(Si), which leaves", "length_ang": 1.792, "bond_order": 0.68, "charge": -0.97, "hydrogen_bonds_accepted": 1}, {"atoms": "Ge2–O1", "group": "OH", "length_ang": 1.772, "bond_order": 0.79, "charge": -0.85, "hydrogen_bonds_accepted": 0, "angle_from_the_leaving_atom": 101}, {"atoms": "Ge2–O3", "group": "OH", "length_ang": 1.798, "bond_order": 0.71, "charge": -0.82, "hydrogen_bonds_accepted": 1, "angle_from_the_leaving_atom": 99}, {"atoms": "Ge2–O4", "group": "OH", "length_ang": 1.77, "bond_order": 0.79, "charge": -0.86, "hydrogen_bonds_accepted": 0, "angle_from_the_leaving_atom": 99}, {"atoms": "Ge2–F7", "group": "F", "length_ang": 2.44, "bond_order": 0.15, "charge": -0.61, "hydrogen_bonds_accepted": 1, "angle_from_the_leaving_atom": 176}], "other_changing_bonds": [{"atoms": "F7–H18", "length_ang": 1.176, "bond_order": 0.38}, {"atoms": "F8–H18", "length_ang": 1.111, "bond_order": 0.44}]}, {"point": "intermediate 1", "what": "an adduct", "molecules": "GeSiH₆O₄F⁻ + HF + H₃O⁺ + 2 H₂O", "free_energy_at_25_C_kJ_per_mol": {"ωB97M-V": 20.4, "PBE0-D3(BJ)": 21.8, "r²SCAN-D4": 7.8, "LC-ωPBE-D3(BJ)": 25.3, "ωB97M-V in C-PCM": 24.3}, "energy_without_thermal_terms_by_ωB97M-V_kJ_per_mol": -55.8, "centre": "Ge2", "centre's_charge": 1.78, "centre's_neighbours": [{"atoms": "Ge2–O5", "group": "O(Si), which leaves", "length_ang": 1.789, "bond_order": 0.71, "charge": -0.98, "hydrogen_bonds_accepted": 0}, {"atoms": "Ge2–O1", "group": "OH", "length_ang": 1.806, "bond_order": 0.71, "charge": -0.84, "hydrogen_bonds_accepted": 1, "angle_from_the_leaving_atom": 122}, {"atoms": "Ge2–O3", "group": "OH", "length_ang": 1.919, "bond_order": 0.52, "charge": -0.79, "hydrogen_bonds_accepted": 1, "angle_from_the_leaving_atom": 90}, {"atoms": "Ge2–O4", "group": "OH", "length_ang": 1.821, "bond_order": 0.67, "charge": -0.82, "hydrogen_bonds_accepted": 1, "angle_from_the_leaving_atom": 118}, {"atoms": "Ge2–F7", "group": "F", "length_ang": 1.843, "bond_order": 0.49, "charge": -0.63, "hydrogen_bonds_accepted": 0, "angle_from_the_leaving_atom": 92}]}, {"point": "saddle 2", "what": "Between the two ends of its descents, H12 moves from O11 to F7 and H20 moves from O9 to O3.", "unstable_mode_per_cm": "320i", "that_mode_mostly_changes": ["O3–H20", "O9–H20"], "free_energy_at_25_C_kJ_per_mol": {"ωB97M-V": 26.3, "PBE0-D3(BJ)": 25.4, "r²SCAN-D4": 9.1, "LC-ωPBE-D3(BJ)": 27.7, "ωB97M-V in C-PCM": 29.5}, "energy_without_thermal_terms_by_ωB97M-V_kJ_per_mol": -46.6, "centre": "Ge2", "centre's_charge": 1.77, "centre's_neighbours": [{"atoms": "Ge2–O5", "group": "O(Si), which leaves", "length_ang": 1.807, "bond_order": 0.66, "charge": -0.97, "hydrogen_bonds_accepted": 1}, {"atoms": "Ge2–O1", "group": "OH", "length_ang": 1.811, "bond_order": 0.69, "charge": -0.82, "hydrogen_bonds_accepted": 1, "angle_from_the_leaving_atom": 117}, {"atoms": "Ge2–O3", "group": "OH", "length_ang": 1.895, "bond_order": 0.53, "charge": -0.78, "hydrogen_bonds_accepted": 1, "angle_from_the_leaving_atom": 91}, {"atoms": "Ge2–O4", "group": "OH", "length_ang": 1.794, "bond_order": 0.75, "charge": -0.88, "hydrogen_bonds_accepted": 0, "angle_from_the_leaving_atom": 119}, {"atoms": "Ge2–F8", "group": "F", "length_ang": 1.868, "bond_order": 0.48, "charge": -0.63, "hydrogen_bonds_accepted": 0, "angle_from_the_leaving_atom": 90}], "other_changing_bonds": [{"atoms": "O3–H20", "length_ang": 1.278, "bond_order": 0.35}, {"atoms": "F7–H12", "length_ang": 1.319, "bond_order": 0.27}, {"atoms": "O9–H20", "length_ang": 1.143, "bond_order": 0.48}, {"atoms": "O11–H12", "length_ang": 1.079, "bond_order": 0.56}]}, {"point": "intermediate 2", "what": "an adduct", "molecules": "GeSiH₇O₄F + HF + 3 H₂O", "free_energy_at_25_C_kJ_per_mol": {"ωB97M-V": 2.8, "PBE0-D3(BJ)": 9.2, "r²SCAN-D4": -2.2, "LC-ωPBE-D3(BJ)": 9.6, "ωB97M-V in C-PCM": 1.6}, "energy_without_thermal_terms_by_ωB97M-V_kJ_per_mol": -71.4, "centre": "Ge2", "centre's_charge": 1.78, "centre's_neighbours": [{"atoms": "Ge2–O5", "group": "O(Si), which leaves", "length_ang": 1.782, "bond_order": 0.71, "charge": -0.99, "hydrogen_bonds_accepted": 0}, {"atoms": "Ge2–O1", "group": "OH", "length_ang": 1.8, "bond_order": 0.71, "charge": -0.83, "hydrogen_bonds_accepted": 1, "angle_from_the_leaving_atom": 117}, {"atoms": "Ge2–O3", "group": "OH", "length_ang": 1.787, "bond_order": 0.76, "charge": -0.87, "hydrogen_bonds_accepted": 0, "angle_from_the_leaving_atom": 121}, {"atoms": "Ge2–O4", "group": "OH₂", "length_ang": 1.974, "bond_order": 0.43, "charge": -0.7, "hydrogen_bonds_accepted": 0, "angle_from_the_leaving_atom": 87}, {"atoms": "Ge2–F7", "group": "F", "length_ang": 1.85, "bond_order": 0.5, "charge": -0.63, "hydrogen_bonds_accepted": 0, "angle_from_the_leaving_atom": 93}]}, {"point": "saddle 3", "what": "Between the two ends of its descents, Ge2–F7 forms and H13 moves from F7 to O11.", "unstable_mode_per_cm": "142i", "that_mode_mostly_changes": ["Ge2–F7", "O11–H13", "F7–H13"], "free_energy_at_25_C_kJ_per_mol": {"ωB97M-V": 36.8, "PBE0-D3(BJ)": 54.5, "r²SCAN-D4": 32.9, "LC-ωPBE-D3(BJ)": 51.9, "ωB97M-V in C-PCM": 46.1}, "energy_without_thermal_terms_by_ωB97M-V_kJ_per_mol": -36.9, "centre": "Ge2", "centre's_charge": 1.75, "centre's_neighbours": [{"atoms": "Ge2–O5", "group": "O(Si), which leaves", "length_ang": 1.811, "bond_order": 0.66, "charge": -0.99, "hydrogen_bonds_accepted": 0}, {"atoms": "Ge2–O1", "group": "OH", "length_ang": 1.821, "bond_order": 0.7, "charge": -0.89, "hydrogen_bonds_accepted": 0, "angle_from_the_leaving_atom": 161}, {"atoms": "Ge2–O3", "group": "OH", "length_ang": 1.816, "bond_order": 0.68, "charge": -0.91, "hydrogen_bonds_accepted": 0, "angle_from_the_leaving_atom": 96}, {"atoms": "Ge2–O4", "group": "OH₂", "length_ang": 2.01, "bond_order": 0.4, "charge": -0.68, "hydrogen_bonds_accepted": 0, "angle_from_the_leaving_atom": 85}, {"atoms": "Ge2–F7", "group": "FH", "length_ang": 2.312, "bond_order": 0.18, "charge": -0.55, "hydrogen_bonds_accepted": 0, "angle_from_the_leaving_atom": 81}, {"atoms": "Ge2–F8", "group": "F", "length_ang": 1.834, "bond_order": 0.51, "charge": -0.62, "hydrogen_bonds_accepted": 0, "angle_from_the_leaving_atom": 93}], "other_changing_bonds": [{"atoms": "F7–H13", "length_ang": 1.103, "bond_order": 0.45}, {"atoms": "O11–H13", "length_ang": 1.255, "bond_order": 0.38}]}, {"point": "intermediate 3", "what": "an adduct", "molecules": "GeSiH₇O₄F₂⁻ + H₃O⁺ + 2 H₂O", "free_energy_at_25_C_kJ_per_mol": {"ωB97M-V": 13.1, "PBE0-D3(BJ)": 26.2, "r²SCAN-D4": 3.8, "LC-ωPBE-D3(BJ)": 25.9, "ωB97M-V in C-PCM": 16.6}, "energy_without_thermal_terms_by_ωB97M-V_kJ_per_mol": -67.9, "centre": "Ge2", "centre's_charge": 1.76, "centre's_neighbours": [{"atoms": "Ge2–O5", "group": "O(Si), which leaves", "length_ang": 1.836, "bond_order": 0.63, "charge": -1.0, "hydrogen_bonds_accepted": 0}, {"atoms": "Ge2–O1", "group": "OH", "length_ang": 1.867, "bond_order": 0.6, "charge": -0.81, "hydrogen_bonds_accepted": 1, "angle_from_the_leaving_atom": 172}, {"atoms": "Ge2–O3", "group": "OH", "length_ang": 1.833, "bond_order": 0.65, "charge": -0.85, "hydrogen_bonds_accepted": 1, "angle_from_the_leaving_atom": 97}, {"atoms": "Ge2–O4", "group": "OH₂", "length_ang": 2.167, "bond_order": 0.29, "charge": -0.68, "hydrogen_bonds_accepted": 0, "angle_from_the_leaving_atom": 88}, {"atoms": "Ge2–F7", "group": "F", "length_ang": 1.878, "bond_order": 0.45, "charge": -0.6, "hydrogen_bonds_accepted": 1, "angle_from_the_leaving_atom": 89}, {"atoms": "Ge2–F8", "group": "F", "length_ang": 1.827, "bond_order": 0.52, "charge": -0.64, "hydrogen_bonds_accepted": 0, "angle_from_the_leaving_atom": 89}]}, {"point": "saddle 4", "what": "Between the two ends of its descents, H20 moves from O11 to O5.", "unstable_mode_per_cm": "390i", "that_mode_mostly_changes": ["O5–H20", "O11–H20"], "free_energy_at_25_C_kJ_per_mol": {"ωB97M-V": 26.0, "PBE0-D3(BJ)": 38.4, "r²SCAN-D4": 14.3, "LC-ωPBE-D3(BJ)": 37.0, "ωB97M-V in C-PCM": 35.2}, "energy_without_thermal_terms_by_ωB97M-V_kJ_per_mol": -54.3, "centre": "Ge2", "centre's_charge": 1.76, "centre's_neighbours": [{"atoms": "Ge2–O5", "group": "O(Si), which leaves", "length_ang": 1.937, "bond_order": 0.48, "charge": -0.9, "hydrogen_bonds_accepted": 1}, {"atoms": "Ge2–O1", "group": "OH", "length_ang": 1.837, "bond_order": 0.67, "charge": -0.92, "hydrogen_bonds_accepted": 0, "angle_from_the_leaving_atom": 176}, {"atoms": "Ge2–O3", "group": "OH", "length_ang": 1.855, "bond_order": 0.61, "charge": -0.86, "hydrogen_bonds_accepted": 1, "angle_from_the_leaving_atom": 88}, {"atoms": "Ge2–O4", "group": "OH₂", "length_ang": 2.049, "bond_order": 0.36, "charge": -0.69, "hydrogen_bonds_accepted": 0, "angle_from_the_leaving_atom": 86}, {"atoms": "Ge2–F7", "group": "F", "length_ang": 1.839, "bond_order": 0.51, "charge": -0.63, "hydrogen_bonds_accepted": 0, "angle_from_the_leaving_atom": 88}, {"atoms": "Ge2–F8", "group": "F", "length_ang": 1.837, "bond_order": 0.5, "charge": -0.62, "hydrogen_bonds_accepted": 0, "angle_from_the_leaving_atom": 88}], "other_changing_bonds": [{"atoms": "O5–H20", "length_ang": 1.256, "bond_order": 0.37}, {"atoms": "O11–H20", "length_ang": 1.163, "bond_order": 0.46}]}, {"point": "intermediate 4", "what": "an adduct", "molecules": "GeSiH₈O₄F₂ + 3 H₂O", "free_energy_at_25_C_kJ_per_mol": {"ωB97M-V": 16.4, "PBE0-D3(BJ)": 31.7, "r²SCAN-D4": 12.2, "LC-ωPBE-D3(BJ)": 28.6, "ωB97M-V in C-PCM": 13.5}, "energy_without_thermal_terms_by_ωB97M-V_kJ_per_mol": -66.4, "centre": "Ge2", "centre's_charge": 1.77, "centre's_neighbours": [{"atoms": "Ge2–O5", "group": "OH(Si), which leaves", "length_ang": 2.02, "bond_order": 0.38, "charge": -0.83, "hydrogen_bonds_accepted": 0}, {"atoms": "Ge2–O1", "group": "OH", "length_ang": 1.828, "bond_order": 0.67, "charge": -0.88, "hydrogen_bonds_accepted": 0, "angle_from_the_leaving_atom": 82}, {"atoms": "Ge2–O3", "group": "OH", "length_ang": 1.837, "bond_order": 0.65, "charge": -0.85, "hydrogen_bonds_accepted": 1, "angle_from_the_leaving_atom": 90}, {"atoms": "Ge2–O4", "group": "OH₂", "length_ang": 2.03, "bond_order": 0.38, "charge": -0.69, "hydrogen_bonds_accepted": 0, "angle_from_the_leaving_atom": 88}, {"atoms": "Ge2–F7", "group": "F", "length_ang": 1.826, "bond_order": 0.52, "charge": -0.63, "hydrogen_bonds_accepted": 0, "angle_from_the_leaving_atom": 174}, {"atoms": "Ge2–F8", "group": "F", "length_ang": 1.828, "bond_order": 0.52, "charge": -0.63, "hydrogen_bonds_accepted": 0, "angle_from_the_leaving_atom": 90}]}, {"point": "saddle 5", "what": "Between the two ends of its descents, Ge2–O5 breaks.", "unstable_mode_per_cm": "67i", "that_mode_mostly_changes": ["Ge2–O5"], "free_energy_at_25_C_kJ_per_mol": {"ωB97M-V": 24.9, "PBE0-D3(BJ)": 38.4, "r²SCAN-D4": 21.9, "LC-ωPBE-D3(BJ)": 37.7, "ωB97M-V in C-PCM": 26.4}, "energy_without_thermal_terms_by_ωB97M-V_kJ_per_mol": -55.8, "centre": "Ge2", "centre's_charge": 1.81, "centre's_neighbours": [{"atoms": "Ge2–O5", "group": "OH(Si), which leaves", "length_ang": 2.767, "bond_order": 0.09, "charge": -0.9, "hydrogen_bonds_accepted": 0}, {"atoms": "Ge2–O1", "group": "OH₂", "length_ang": 1.985, "bond_order": 0.42, "charge": -0.69, "hydrogen_bonds_accepted": 0, "angle_from_the_leaving_atom": 91}, {"atoms": "Ge2–O3", "group": "OH", "length_ang": 1.791, "bond_order": 0.74, "charge": -0.86, "hydrogen_bonds_accepted": 0, "angle_from_the_leaving_atom": 77}, {"atoms": "Ge2–O4", "group": "OH", "length_ang": 1.8, "bond_order": 0.72, "charge": -0.83, "hydrogen_bonds_accepted": 1, "angle_from_the_leaving_atom": 76}, {"atoms": "Ge2–F7", "group": "F", "length_ang": 1.784, "bond_order": 0.58, "charge": -0.6, "hydrogen_bonds_accepted": 0, "angle_from_the_leaving_atom": 178}, {"atoms": "Ge2–F8", "group": "F", "length_ang": 1.822, "bond_order": 0.54, "charge": -0.62, "hydrogen_bonds_accepted": 0, "angle_from_the_leaving_atom": 83}]}, {"point": "the products' complex", "molecules": "GeH₃O₃F₂⁻ + SiH₄O + H₃O⁺ + 2 H₂O", "free_energy_at_25_C_kJ_per_mol": {"ωB97M-V": 4.3, "PBE0-D3(BJ)": 8.0, "r²SCAN-D4": -5.1, "LC-ωPBE-D3(BJ)": 11.4, "ωB97M-V in C-PCM": 9.1}, "energy_without_thermal_terms_by_ωB97M-V_kJ_per_mol": -72.9, "centre": "Ge2", "centre's_charge": 1.81, "centre's_neighbours": [{"atoms": "Ge2–O5", "group": "OH(Si), which leaves", "length_ang": 3.719, "bond_order": 0, "charge": -0.88, "hydrogen_bonds_accepted": 1}, {"atoms": "Ge2–O1", "group": "OH", "length_ang": 1.809, "bond_order": 0.69, "charge": -0.83, "hydrogen_bonds_accepted": 1}, {"atoms": "Ge2–O3", "group": "OH", "length_ang": 1.788, "bond_order": 0.76, "charge": -0.87, "hydrogen_bonds_accepted": 0}, {"atoms": "Ge2–O4", "group": "OH", "length_ang": 1.817, "bond_order": 0.67, "charge": -0.82, "hydrogen_bonds_accepted": 1}, {"atoms": "Ge2–F7", "group": "F", "length_ang": 1.821, "bond_order": 0.52, "charge": -0.64, "hydrogen_bonds_accepted": 0}, {"atoms": "Ge2–F8", "group": "F", "length_ang": 1.892, "bond_order": 0.45, "charge": -0.62, "hydrogen_bonds_accepted": 1}]}], "barrier": {"at_25_C_kJ_per_mol": {"ωB97M-V": 38.9, "PBE0-D3(BJ)": 54.5, "r²SCAN-D4": 35.1, "LC-ωPBE-D3(BJ)": 51.9, "ωB97M-V in C-PCM": 46.1}, "range_over_the_methods_kJ_per_mol": 19.4, "that_range_as_percent_of_ωB97M-V's_barrier": 50, "by_ωB97M-V_it_runs": "from the separate reactants to saddle 1", "its_parts_by_ωB97M-V_kJ_per_mol": {"energy_in_a_vacuum": -52.7, "the_continuum": 17.8, "zero_point_energy": 11.9, "thermal_enthalpy": -4.0, "minus_T_times_entropy": 65.9}, "the_same_rise_by_the_structures'_B3LYP-D4_kJ_per_mol": 35.7}, "rates": [{"celsius": 25, "barrier_by_ωB97M-V_kJ_per_mol": 38.9, "log10_of_the_rate_per_second_with_1_mol_per_L_of_etchant_with_its_parts_together": {"ωB97M-V": 6.0, "PBE0-D3(BJ)": 3.2, "r²SCAN-D4": 6.6, "LC-ωPBE-D3(BJ)": 3.7, "ωB97M-V in C-PCM": 4.7}}, {"celsius": 80, "barrier_by_ωB97M-V_kJ_per_mol": 51.1, "log10_of_the_rate_per_second_with_1_mol_per_L_of_etchant_with_its_parts_together": {"ωB97M-V": 5.3, "PBE0-D3(BJ)": 3.1, "r²SCAN-D4": 6.3, "LC-ωPBE-D3(BJ)": 3.5, "ωB97M-V in C-PCM": 4.4}}], "another_path": {"mechanism": "associative: the centre takes a new group, and the bond breaks afterwards", "points": ["the reactants' complex", "saddle 1", "intermediate 1", {"point": "saddle 6", "what": "Between the two ends of its descents, Ge2–O5 breaks, H19 moves from F8 to O5 and H20 moves from O9 to O10.", "unstable_mode_per_cm": "39i", "that_mode_mostly_changes": ["Ge2–O5"], "free_energy_at_25_C_kJ_per_mol": {"ωB97M-V": 40.1, "PBE0-D3(BJ)": 43.2, "r²SCAN-D4": 31.4, "LC-ωPBE-D3(BJ)": 47.2, "ωB97M-V in C-PCM": 42.8}, "energy_without_thermal_terms_by_ωB97M-V_kJ_per_mol": -30.9, "centre": "Ge2", "centre's_charge": 1.81, "centre's_neighbours": [{"atoms": "Ge2–O5", "group": "OH(Si), which leaves", "length_ang": 2.552, "bond_order": 0.13, "charge": -0.89, "hydrogen_bonds_accepted": 0}, {"atoms": "Ge2–O1", "group": "OH", "length_ang": 1.753, "bond_order": 0.83, "charge": -0.87, "hydrogen_bonds_accepted": 0, "angle_from_the_leaving_atom": 83}, {"atoms": "Ge2–O3", "group": "OH", "length_ang": 1.766, "bond_order": 0.79, "charge": -0.84, "hydrogen_bonds_accepted": 0, "angle_from_the_leaving_atom": 83}, {"atoms": "Ge2–O4", "group": "OH", "length_ang": 1.78, "bond_order": 0.75, "charge": -0.83, "hydrogen_bonds_accepted": 1, "angle_from_the_leaving_atom": 76}, {"atoms": "Ge2–F7", "group": "F", "length_ang": 1.792, "bond_order": 0.57, "charge": -0.58, "hydrogen_bonds_accepted": 1, "angle_from_the_leaving_atom": 172}], "other_changing_bonds": [{"atoms": "O9–H20", "length_ang": 1.442, "bond_order": 0.24}, {"atoms": "O10–H20", "length_ang": 1.06, "bond_order": 0.59}]}, "the products' complex"], "barrier_at_25_C_kJ_per_mol": {"ωB97M-V": 40.1, "PBE0-D3(BJ)": 43.2, "r²SCAN-D4": 33.7, "LC-ωPBE-D3(BJ)": 47.2, "ωB97M-V in C-PCM": 44.6}}, "a_third_path": {"mechanism": "associative: the centre takes a new group, and the bond breaks afterwards", "points": ["the reactants' complex", "saddle 1", "intermediate 1", {"point": "saddle 7", "what": "Between the two ends of its descents, H22 moves from O10 to O5.", "unstable_mode_per_cm": "394i", "that_mode_mostly_changes": ["O10–H22", "O5–H22"], "free_energy_at_25_C_kJ_per_mol": {"ωB97M-V": 30.1, "PBE0-D3(BJ)": 32.6, "r²SCAN-D4": 19.4, "LC-ωPBE-D3(BJ)": 36.4, "ωB97M-V in C-PCM": 33.2}, "energy_without_thermal_terms_by_ωB97M-V_kJ_per_mol": -44.4, "centre": "Ge2", "centre's_charge": 1.78, "centre's_neighbours": [{"atoms": "Ge2–O5", "group": "OH(Si), which leaves", "length_ang": 1.975, "bond_order": 0.43, "charge": -0.88, "hydrogen_bonds_accepted": 0}, {"atoms": "Ge2–O1", "group": "OH", "length_ang": 1.796, "bond_order": 0.72, "charge": -0.85, "hydrogen_bonds_accepted": 1, "angle_from_the_leaving_atom": 91}, {"atoms": "Ge2–O3", "group": "OH", "length_ang": 1.807, "bond_order": 0.7, "charge": -0.83, "hydrogen_bonds_accepted": 1, "angle_from_the_leaving_atom": 88}, {"atoms": "Ge2–O4", "group": "OH", "length_ang": 1.79, "bond_order": 0.74, "charge": -0.86, "hydrogen_bonds_accepted": 0, "angle_from_the_leaving_atom": 86}, {"atoms": "Ge2–F8", "group": "F", "length_ang": 1.843, "bond_order": 0.51, "charge": -0.64, "hydrogen_bonds_accepted": 0, "angle_from_the_leaving_atom": 178}], "other_changing_bonds": [{"atoms": "O5–H22", "length_ang": 1.162, "bond_order": 0.46}, {"atoms": "O10–H22", "length_ang": 1.263, "bond_order": 0.37}]}, {"point": "intermediate 5", "what": "an adduct", "molecules": "GeSiH₇O₄F + HF + 3 H₂O", "free_energy_at_25_C_kJ_per_mol": {"ωB97M-V": 21.7, "PBE0-D3(BJ)": 25.7, "r²SCAN-D4": 15.0, "LC-ωPBE-D3(BJ)": 26.5, "ωB97M-V in C-PCM": 20.4}, "energy_without_thermal_terms_by_ωB97M-V_kJ_per_mol": -50.6, "centre": "Ge2", "centre's_charge": 1.79, "centre's_neighbours": [{"atoms": "Ge2–O5", "group": "OH(Si), which leaves", "length_ang": 2.007, "bond_order": 0.39, "charge": -0.85, "hydrogen_bonds_accepted": 0}, {"atoms": "Ge2–O1", "group": "OH", "length_ang": 1.798, "bond_order": 0.71, "charge": -0.83, "hydrogen_bonds_accepted": 1, "angle_from_the_leaving_atom": 87}, {"atoms": "Ge2–O3", "group": "OH", "length_ang": 1.785, "bond_order": 0.75, "charge": -0.86, "hydrogen_bonds_accepted": 0, "angle_from_the_leaving_atom": 85}, {"atoms": "Ge2–O4", "group": "OH", "length_ang": 1.795, "bond_order": 0.72, "charge": -0.84, "hydrogen_bonds_accepted": 1, "angle_from_the_leaving_atom": 90}, {"atoms": "Ge2–F8", "group": "F", "length_ang": 1.831, "bond_order": 0.53, "charge": -0.63, "hydrogen_bonds_accepted": 0, "angle_from_the_leaving_atom": 179}]}, {"point": "saddle 8", "what": "Between the two ends of its descents, Ge2–O5 breaks.", "unstable_mode_per_cm": "69i", "that_mode_mostly_changes": ["Ge2–O5"], "free_energy_at_25_C_kJ_per_mol": {"ωB97M-V": 41.5, "PBE0-D3(BJ)": 43.7, "r²SCAN-D4": 32.1, "LC-ωPBE-D3(BJ)": 48.6, "ωB97M-V in C-PCM": 47.5}, "energy_without_thermal_terms_by_ωB97M-V_kJ_per_mol": -34.5, "centre": "Ge2", "centre's_charge": 1.83, "centre's_neighbours": [{"atoms": "Ge2–O5", "group": "OH(Si), which leaves", "length_ang": 2.795, "bond_order": 0.07, "charge": -0.9, "hydrogen_bonds_accepted": 0}, {"atoms": "Ge2–O1", "group": "OH", "length_ang": 1.781, "bond_order": 0.75, "charge": -0.83, "hydrogen_bonds_accepted": 1, "angle_from_the_leaving_atom": 69}, {"atoms": "Ge2–O3", "group": "OH", "length_ang": 1.764, "bond_order": 0.8, "charge": -0.84, "hydrogen_bonds_accepted": 0, "angle_from_the_leaving_atom": 79}, {"atoms": "Ge2–O4", "group": "OH", "length_ang": 1.752, "bond_order": 0.82, "charge": -0.84, "hydrogen_bonds_accepted": 1, "angle_from_the_leaving_atom": 88}, {"atoms": "Ge2–F7", "group": "F", "length_ang": 1.769, "bond_order": 0.61, "charge": -0.59, "hydrogen_bonds_accepted": 0, "angle_from_the_leaving_atom": 168}]}, "the products' complex"], "barrier_at_25_C_kJ_per_mol": {"ωB97M-V": 41.5, "PBE0-D3(BJ)": 43.7, "r²SCAN-D4": 34.3, "LC-ωPBE-D3(BJ)": 48.6, "ωB97M-V in C-PCM": 47.5}}, "other_minima": [{"point": "intermediate 6", "what": "an adduct", "molecules": "GeSiH₈O₄F₂ + 3 H₂O", "free_energy_at_25_C_kJ_per_mol": {"ωB97M-V": -8.1, "PBE0-D3(BJ)": 10.4, "r²SCAN-D4": -9.9, "LC-ωPBE-D3(BJ)": 5.8, "ωB97M-V in C-PCM": -9.3}, "energy_without_thermal_terms_by_ωB97M-V_kJ_per_mol": -86.2, "centre": "Ge2", "centre's_charge": 1.77, "centre's_neighbours": [{"atoms": "Ge2–O5", "group": "O(Si), which leaves", "length_ang": 1.821, "bond_order": 0.64, "charge": -1.0, "hydrogen_bonds_accepted": 0}, {"atoms": "Ge2–O1", "group": "OH₂", "length_ang": 1.993, "bond_order": 0.42, "charge": -0.7, "hydrogen_bonds_accepted": 0, "angle_from_the_leaving_atom": 88}, {"atoms": "Ge2–O3", "group": "OH", "length_ang": 1.841, "bond_order": 0.65, "charge": -0.87, "hydrogen_bonds_accepted": 1, "angle_from_the_leaving_atom": 170}, {"atoms": "Ge2–O4", "group": "OH₂", "length_ang": 2.046, "bond_order": 0.37, "charge": -0.68, "hydrogen_bonds_accepted": 0, "angle_from_the_leaving_atom": 84}, {"atoms": "Ge2–F7", "group": "F", "length_ang": 1.826, "bond_order": 0.52, "charge": -0.63, "hydrogen_bonds_accepted": 0, "angle_from_the_leaving_atom": 93}, {"atoms": "Ge2–F8", "group": "F", "length_ang": 1.825, "bond_order": 0.52, "charge": -0.62, "hydrogen_bonds_accepted": 0, "angle_from_the_leaving_atom": 94}]}], "ways_into_side_wells": [{"from": "intermediate 3", "to": "intermediate 6", "point": "saddle 9", "what": "Between the two ends of its descents, H12 moves from O10 to O1.", "unstable_mode_per_cm": "534i", "that_mode_mostly_changes": ["O10–H12", "O1–H12"], "free_energy_at_25_C_kJ_per_mol": {"ωB97M-V": 6.2, "PBE0-D3(BJ)": 19.2, "r²SCAN-D4": -3.6, "LC-ωPBE-D3(BJ)": 18.3, "ωB97M-V in C-PCM": 8.3}, "energy_without_thermal_terms_by_ωB97M-V_kJ_per_mol": -68.1, "note": "By ωB97M-V, with the thermal terms, it lies under a neighbouring minimum, and so is no barrier from that side.", "centre": "Ge2", "centre's_charge": 1.77, "centre's_neighbours": [{"atoms": "Ge2–O5", "group": "O(Si), which leaves", "length_ang": 1.828, "bond_order": 0.64, "charge": -1.0, "hydrogen_bonds_accepted": 0}, {"atoms": "Ge2–O1", "group": "OH₂", "length_ang": 1.911, "bond_order": 0.52, "charge": -0.74, "hydrogen_bonds_accepted": 0, "angle_from_the_leaving_atom": 172}, {"atoms": "Ge2–O3", "group": "OH", "length_ang": 1.827, "bond_order": 0.66, "charge": -0.85, "hydrogen_bonds_accepted": 1, "angle_from_the_leaving_atom": 98}, {"atoms": "Ge2–O4", "group": "OH₂", "length_ang": 2.137, "bond_order": 0.31, "charge": -0.67, "hydrogen_bonds_accepted": 0, "angle_from_the_leaving_atom": 89}, {"atoms": "Ge2–F7", "group": "F", "length_ang": 1.861, "bond_order": 0.46, "charge": -0.6, "hydrogen_bonds_accepted": 1, "angle_from_the_leaving_atom": 90}, {"atoms": "Ge2–F8", "group": "F", "length_ang": 1.819, "bond_order": 0.53, "charge": -0.63, "hydrogen_bonds_accepted": 0, "angle_from_the_leaving_atom": 91}], "other_changing_bonds": [{"atoms": "O1–H12", "length_ang": 1.2, "bond_order": 0.43}, {"atoms": "O10–H12", "length_ang": 1.217, "bond_order": 0.41}]}], "net_reaction": {"about": "That bond's reaction with the neutral reagent, between separate molecules in the continuum with no explicit water, each at 1 mol/L but for water, which is pure. Against eight measured equilibria, ωB97M-V's net reactions are 28 kJ/mol (109%) too favourable for the four in which HF replaces a borate's OH, and 6 (47%) off on average for the rest. Against the NBS tables (Wagman et al., J. Phys. Chem. Ref. Data 11, Suppl. 2, 1982), ωB97M-V in SMD hydrates a lone HF 14 kJ/mol (43%) too weakly, and a water 4 kJ/mol (16%) too strongly, which by itself makes the side with HF too high.", "smiles": "F + [OH][Ge]([OH])([OH])[O][SiH3] >> O[SiH3] + [OH][Ge]([OH])([OH])[F]", "free_energy_at_25_C_kJ_per_mol": {"ωB97M-V": -21.6, "PBE0-D3(BJ)": -20.3, "r²SCAN-D4": -24.2, "LC-ωPBE-D3(BJ)": -19.8, "CCSD(T)": -17.1, "ωB97M-V in C-PCM": -17.2}, "energy_without_thermal_terms_by_ωB97M-V_kJ_per_mol": -16.5}, "starts_in_the_search": 9314, "series": ["Ge–OSiH₃, with OH or F on the centre, in which what changes is the number of F groups on the centre", "Ge(OH)₃–OSiH₃ with each etchant"], "structures_ang": {"the separate cluster": ["O 1.865 -1.162 -1.121", "Ge 0.266 -0.451 -0.840", "O -0.191 0.815 -1.991", "O -1.086 -1.580 -1.021", "O 0.420 0.152 0.808", "Si -0.483 0.978 1.921", "H 1.944 -1.561 -2.004", "H 0.478 1.516 -2.065", "H -0.996 -2.368 -0.460", "H -0.630 2.396 1.510", "H 0.240 0.899 3.210", "H -1.827 0.366 2.054"], "the reactants' complex": ["O -0.695 -0.962 0.988", "Ge 0.354 0.449 1.341", "O 0.760 1.158 -0.227", "O -0.406 1.568 2.471", "O 1.845 -0.093 2.091", "Si 2.856 -1.402 1.975", "F -1.396 2.369 -1.103", "F -2.278 2.923 0.973", "O 1.414 -0.786 -2.059", "O -0.963 -1.587 -1.530", "O -2.357 0.324 -2.427", "H -0.951 -1.448 -0.532", "H -0.019 1.640 -0.624", "H -1.126 2.079 2.033", "H 4.132 -1.019 2.618", "H 3.082 -1.749 0.551", "H 2.262 -2.566 2.676", "H -1.908 2.690 0.025", "H 1.336 -0.030 -1.427", "H 2.103 -1.360 -1.685", "H -1.118 -1.366 1.764", "H -0.001 -1.362 -1.819", "H -3.303 0.228 -2.232", "H -2.056 1.131 -1.929", "H -1.568 -0.828 -1.913"], "saddle 1": ["O -2.702 -1.014 0.753", "Ge -1.094 -0.412 0.314", "O -0.986 0.547 -1.203", "O 0.325 -1.390 0.715", "O -0.876 0.904 1.511", "Si -1.891 1.682 2.564", "F -1.436 -2.081 -1.433", "F 0.696 -2.848 -1.702", "O 1.717 1.834 1.056", "O 2.578 -0.937 -2.111", "O 1.518 1.284 -1.437", "H -2.969 -1.732 0.154", "H -1.220 -0.025 -1.956", "H 0.592 -2.000 0.000", "H -2.339 0.759 3.635", "H -3.077 2.214 1.850", "H -1.115 2.796 3.154", "H -0.361 -2.512 -1.635", "H 1.909 -1.650 -1.982", "H 0.827 1.525 1.344", "H 2.349 1.281 1.540", "H 3.333 -1.189 -1.556", "H 1.991 0.396 -1.678", "H 1.704 1.500 -0.446", "H 0.530 1.069 -1.453"], "intermediate 1": ["O -1.553 0.098 0.796", "Ge 0.191 0.555 0.896", "O -0.139 2.043 -0.270", "O 1.388 -0.193 -0.254", "O 0.808 1.666 2.156", "Si 1.377 1.358 3.677", "F 0.436 -0.908 1.989", "F -0.697 1.693 -2.543", "O 0.269 -2.142 -1.571", "O -0.563 -0.781 -3.561", "O -1.848 -2.424 -0.176", "H -2.057 0.746 0.279", "H 0.527 2.744 -0.184", "H 1.616 0.433 -0.961", "H 1.757 2.673 4.248", "H 2.575 0.483 3.649", "H 0.339 0.741 4.538", "H -1.770 -3.066 0.547", "H -0.430 1.849 -1.513", "H -0.052 -1.638 -2.415", "H 0.782 -1.445 -1.038", "H 0.053 -0.762 -4.310", "H -0.599 0.147 -3.222", "H -1.835 -1.531 0.256", "H -0.578 -2.340 -1.012"], "saddle 2": ["O -0.676 0.625 -1.505", "Ge -1.345 0.409 0.165", "O -0.577 -1.323 0.144", "O -2.965 -0.281 0.512", "O -0.282 0.892 1.543", "Si -0.387 2.223 2.529", "F 1.920 -2.135 -2.569", "F -2.065 2.131 0.096", "O -0.341 -2.714 -1.823", "O 2.298 0.008 0.911", "O 1.879 0.080 -1.655", "H 1.941 -0.916 -2.065", "H -0.398 -3.651 -1.573", "H -3.618 0.433 0.596", "H -0.013 3.467 1.815", "H -1.747 2.362 3.100", "H 0.585 1.989 3.625", "H -0.789 -1.846 0.931", "H 0.625 -2.534 -2.166", "H -0.486 -2.073 -0.888", "H 2.126 0.045 -0.668", "H 1.410 0.296 1.228", "H 2.916 0.683 1.231", "H 0.900 0.330 -1.661", "H -0.911 1.501 -1.851"], "intermediate 2": ["O -1.488 -0.159 -0.453", "Ge 0.033 -0.126 -1.416", "O 0.602 1.373 -2.204", "O 0.997 0.517 0.182", "O 1.063 -1.578 -1.330", "Si 1.133 -2.934 -2.270", "F -0.838 -0.714 -2.938", "F -1.299 0.065 3.518", "O -1.913 1.430 1.663", "O 0.861 -1.026 2.274", "O 0.316 2.952 1.083", "H -2.242 -0.419 -1.007", "H 0.261 1.420 -3.112", "H 0.770 1.439 0.487", "H -0.159 -3.663 -2.271", "H 1.513 -2.610 -3.667", "H 2.178 -3.799 -1.672", "H -1.583 0.681 2.711", "H 0.081 -0.725 2.792", "H -1.201 2.101 1.544", "H -1.820 0.844 0.864", "H 0.657 -1.938 2.013", "H 0.942 -0.094 0.990", "H 0.257 3.663 0.424", "H 0.877 3.302 1.794"], "saddle 3": ["O -1.437 -1.347 -1.671", "Ge -1.459 0.143 -0.625", "O -3.087 -0.004 0.165", "O -0.519 -1.021 0.717", "O -0.882 1.522 0.398", "Si -0.715 3.121 0.080", "F 0.641 0.425 -1.551", "F -1.913 1.239 -2.024", "O 1.429 0.205 2.149", "O 1.170 -2.914 -0.217", "O 2.423 -0.483 -0.303", "H 1.408 -3.639 0.383", "H 1.488 0.016 -0.974", "H 0.107 -0.527 1.312", "H 0.186 3.389 -1.069", "H -2.022 3.777 -0.186", "H -0.121 3.736 1.295", "H 0.956 -3.337 -1.065", "H 1.302 1.144 2.363", "H -3.579 -0.747 -0.217", "H -1.579 -1.091 -2.595", "H 1.758 -0.207 2.964", "H 2.250 -0.177 0.622", "H 0.005 -1.778 0.338", "H 2.189 -1.444 -0.286"], "intermediate 3": ["O -1.891 0.062 -0.069", "Ge -0.427 -0.992 -0.551", "O 0.059 0.218 -1.839", "O -1.130 -2.283 1.040", "O 0.945 -2.182 -0.815", "Si 2.392 -2.345 -0.065", "F 0.561 -0.235 0.855", "F -1.510 -2.048 -1.576", "O 0.308 2.053 2.224", "O -1.532 2.481 0.450", "O -0.229 2.871 -1.723", "H -1.734 1.460 0.269", "H 0.856 -0.084 -2.300", "H -1.047 2.771 -0.407", "H 2.249 -2.670 1.379", "H 3.098 -3.475 -0.724", "H 3.243 -1.132 -0.192", "H -0.644 -2.144 1.871", "H 1.111 2.591 2.136", "H -0.094 1.890 -1.853", "H -2.473 -0.398 0.553", "H 0.519 1.193 1.794", "H -0.825 2.462 1.181", "H -1.035 -3.229 0.833", "H -0.771 3.164 -2.472"], "saddle 4": ["O 2.745 0.125 -1.416", "Ge 0.974 0.529 -1.143", "O 0.556 -1.266 -0.931", "O 1.336 0.742 0.863", "O -0.871 0.947 -0.724", "Si -1.974 1.565 -1.814", "F 1.306 2.337 -1.175", "F 0.504 0.584 -2.918", "O -0.724 -2.199 1.157", "O 1.610 -1.404 2.342", "O -1.808 0.122 1.347", "H -0.268 -1.942 0.298", "H 1.346 -1.799 -1.109", "H 1.435 -0.093 1.428", "H -3.152 1.953 -0.999", "H -2.395 0.548 -2.804", "H -1.437 2.758 -2.502", "H 0.772 -1.877 2.137", "H -1.244 -2.999 0.985", "H -1.336 0.548 0.372", "H 3.257 0.941 -1.515", "H -1.443 0.594 2.115", "H 1.568 -1.197 3.289", "H 0.711 1.322 1.327", "H -1.468 -0.838 1.390"], "intermediate 4": ["O 1.282 1.857 -1.715", "Ge 0.808 0.099 -1.552", "O 0.294 -1.599 -1.074", "O 2.038 -0.051 0.056", "O -0.595 0.867 -0.319", "Si -0.649 2.435 0.316", "F 2.189 -0.469 -2.604", "F -0.394 0.130 -2.929", "O -0.724 -2.364 1.262", "O 1.039 -0.629 2.372", "O -2.564 -0.582 0.390", "H -0.289 -2.190 0.381", "H -0.309 -1.940 -1.753", "H 2.577 0.750 0.163", "H -0.953 3.420 -0.741", "H 0.622 2.737 0.999", "H -1.757 2.395 1.298", "H 0.348 -1.298 2.139", "H -0.730 -3.325 1.388", "H -1.390 0.250 -0.079", "H 2.141 1.936 -2.157", "H -3.071 -0.924 -0.363", "H 0.561 0.110 2.778", "H 1.624 -0.248 0.970", "H -2.098 -1.365 0.774"], "saddle 5": ["O 1.403 0.649 -1.276", "Ge -0.412 1.448 -1.352", "O -0.810 0.011 -2.343", "O -0.028 2.201 0.238", "O -1.342 -0.372 0.514", "Si -2.274 -1.650 0.021", "F 0.160 2.672 -2.517", "F -2.135 2.041 -1.315", "O 1.673 -1.776 -0.543", "O 1.817 1.448 2.111", "O 0.854 -1.052 1.939", "H 1.480 -0.351 -1.021", "H -1.741 0.053 -2.612", "H 1.198 1.781 1.416", "H -2.923 -2.298 1.191", "H -3.314 -1.105 -0.879", "H -1.468 -2.675 -0.689", "H 1.300 -0.179 2.109", "H 1.020 -2.367 -0.951", "H -0.574 -0.594 1.102", "H 2.022 1.130 -0.701", "H 1.400 -1.694 0.405", "H 2.706 1.580 1.748", "H -0.819 2.617 0.617", "H 0.806 -1.517 2.787"], "the products' complex": ["O -0.488 1.754 0.053", "Ge -0.706 1.011 1.687", "O -1.399 1.944 3.046", "O -0.195 -0.718 1.912", "O 1.637 0.789 -1.192", "Si 2.993 1.708 -1.482", "F 0.975 1.545 2.138", "F -2.429 0.415 1.180", "O -2.684 -1.301 -0.918", "O -0.428 -2.659 -1.488", "O 1.307 -1.515 -0.056", "H -1.288 1.642 -0.487", "H -1.286 -2.203 -1.263", "H -3.459 -1.857 -0.744", "H 3.999 0.786 -2.052", "H 2.682 2.791 -2.447", "H 3.503 2.309 -0.225", "H -2.364 1.843 3.064", "H -2.615 -0.703 -0.140", "H 0.780 -1.235 0.769", "H -0.966 -1.307 1.859", "H -0.553 -3.590 -1.248", "H 0.619 -2.024 -0.657", "H 1.527 -0.647 -0.537", "H 0.836 1.221 -0.773"], "saddle 6": ["O -1.478 0.102 0.832", "Ge 0.151 -0.003 1.470", "O 0.483 1.223 2.697", "O 1.502 -0.577 0.464", "O 0.583 1.928 -0.143", "Si 0.884 3.482 0.370", "F -0.035 -1.497 2.442", "F -1.368 1.152 -1.608", "O 0.321 -2.416 -1.291", "O -1.035 -0.915 -2.765", "O -1.163 -3.487 0.744", "H -1.525 0.508 -0.071", "H 1.324 1.064 3.159", "H 1.794 0.164 -0.099", "H 1.049 4.364 -0.812", "H 2.139 3.440 1.151", "H -0.226 4.000 1.205", "H -0.910 -4.390 0.992", "H -0.119 1.760 -0.835", "H -0.465 -1.558 -2.144", "H 0.870 -1.814 -0.740", "H -0.533 -0.769 -3.585", "H -1.171 0.039 -2.267", "H -0.819 -2.922 1.461", "H -0.254 -2.876 -0.626"], "saddle 7": ["O 1.603 -1.690 0.155", "Ge 1.149 -0.637 -1.228", "O 1.022 1.144 -0.955", "O 0.676 -1.331 -2.809", "O -0.761 -0.779 -0.747", "Si -2.062 -0.893 -1.800", "F -1.888 2.024 1.899", "F 2.920 -0.472 -1.710", "O 1.175 -0.284 2.590", "O -1.289 -0.635 1.615", "O 0.472 2.243 1.413", "H 0.855 -2.248 0.424", "H 1.856 1.566 -1.222", "H 1.433 -1.353 -3.416", "H -2.139 -2.240 -2.403", "H -3.262 -0.652 -0.964", "H -1.959 0.145 -2.849", "H -1.706 0.242 1.762", "H 1.168 0.666 2.361", "H -0.903 2.176 1.690", "H 1.569 -0.721 1.805", "H -1.010 -0.704 0.385", "H -0.404 -0.573 2.083", "H 0.823 3.147 1.411", "H 0.661 1.858 0.510"], "intermediate 5": ["O -0.563 1.429 0.750", "Ge -1.539 0.687 -0.565", "O -1.389 1.257 -2.251", "O -2.441 -0.814 -0.170", "O 0.089 -0.409 -0.988", "Si 1.096 -0.326 -2.337", "F 2.866 -0.403 1.838", "F -2.996 1.725 -0.180", "O 2.078 1.693 0.965", "O -1.519 -1.739 2.338", "O 0.776 -1.872 0.887", "H -1.073 2.111 1.216", "H -2.064 1.923 -2.458", "H -2.030 -1.586 -0.592", "H 1.595 1.054 -2.509", "H 2.218 -1.242 -2.033", "H 0.372 -0.785 -3.540", "H 1.093 1.613 0.826", "H 2.552 0.499 1.450", "H 1.531 -1.429 1.332", "H 2.460 1.899 0.097", "H -2.000 -1.357 1.571", "H -1.521 -1.038 3.008", "H 0.013 -1.842 1.523", "H 0.397 -1.048 -0.177"], "saddle 8": ["O -1.882 -0.729 0.812", "Ge -0.326 -0.731 1.678", "O -0.097 0.502 2.920", "O 1.154 -1.040 0.793", "O -0.639 1.595 0.160", "Si -0.010 3.020 0.727", "F -0.481 -2.269 2.538", "F -0.322 0.685 -2.262", "O 0.769 -2.929 -1.205", "O -1.271 -1.448 -1.775", "O 2.079 0.534 -1.126", "H -2.042 0.195 0.532", "H -0.934 0.793 3.320", "H 1.463 -0.354 0.126", "H -0.051 4.047 -0.345", "H 1.393 2.853 1.177", "H -0.847 3.450 1.869", "H 2.720 0.005 -1.625", "H -0.516 1.337 -0.794", "H -0.492 -2.094 -1.628", "H 1.009 -2.409 -0.402", "H -0.837 -0.475 -2.039", "H -1.653 -1.313 -0.869", "H 1.278 0.589 -1.700", "H 0.536 -3.814 -0.883"], "intermediate 6": ["O -0.113 -1.227 0.602", "Ge -0.883 0.577 0.957", "O -2.510 -0.281 1.028", "O -1.207 0.798 -1.051", "O 0.752 1.290 0.592", "Si 2.076 1.485 1.536", "F -1.662 2.209 1.209", "F -0.521 0.365 2.733", "O 1.812 -1.363 -1.150", "O -2.233 -2.727 -0.051", "O 0.968 0.839 -2.591", "H -0.785 -1.915 0.334", "H -3.223 0.365 1.144", "H -2.650 -1.922 0.341", "H 3.152 2.032 0.670", "H 1.840 2.441 2.649", "H 2.548 0.200 2.115", "H -1.823 0.140 -1.414", "H 2.691 -1.230 -0.763", "H 1.479 1.659 -2.486", "H 0.652 -1.267 -0.061", "H 1.651 -0.574 -1.717", "H -2.439 -3.449 0.562", "H -0.397 0.812 -1.640", "H 0.824 0.744 -3.546"], "saddle 9": ["O -1.897 0.098 -0.091", "Ge -0.405 -0.998 -0.563", "O 0.019 0.182 -1.891", "O -1.095 -2.185 1.075", "O 0.954 -2.192 -0.825", "Si 2.415 -2.356 -0.099", "F 0.574 -0.176 0.790", "F -1.544 -2.060 -1.502", "O 0.272 2.026 2.328", "O -1.576 2.433 0.443", "O -0.156 2.870 -1.740", "H -1.746 1.252 0.202", "H 0.809 -0.119 -2.366", "H -1.075 2.751 -0.366", "H 2.289 -2.638 1.355", "H 3.094 -3.511 -0.741", "H 3.272 -1.155 -0.274", "H -0.563 -2.070 1.882", "H 1.062 2.586 2.279", "H -0.068 1.889 -1.871", "H -2.473 -0.324 0.565", "H 0.506 1.205 1.841", "H -0.913 2.441 1.190", "H -1.099 -3.140 0.888", "H -0.655 3.189 -2.508"]}, "run_times": ["search by a learned potential (OrbMol-v2) plus a model of solvation (25 atoms): 677 s on 32 vCPUs (AMD EPYC).", "convergence of saddles, with the descents to their ends, by B3LYP-D4 in C-PCM water, in PySCF, 9 runs (25 atoms): 194 to 1,275 s each on 8 vCPUs (AMD EPYC, Intel Xeon).", "relaxation of the lowest candidates by B3LYP-D4 in C-PCM water, in PySCF, 10 runs (25 atoms): 54 to 484 s each on 8 vCPUs (AMD EPYC, Intel Xeon).", "vibrations by B3LYP-D4 in C-PCM water, in PySCF, 18 runs (25 atoms): 655 to 1,114 s each on 16 vCPUs (AMD EPYC, Intel Xeon).", "def2-TZVPD single points in PySCF, in four functionals in SMD water, and in ωB97M-V also in C-PCM and a vacuum, 25 runs (2 to 25 atoms): 11 to 1,310 s each on 4 vCPUs (AMD EPYC, Intel Xeon).", "search by a learned potential (OrbMol-v2) plus a model of solvation, 3 runs (12 to 13 atoms): 72 to 165 s each on 16 vCPUs (AMD EPYC).", "relaxation of the lowest candidates by B3LYP-D4 in C-PCM water, in PySCF, 6 runs (2 to 13 atoms): 12 to 307 s each on 4 vCPUs (AMD EPYC, Intel Xeon).", "vibrations by B3LYP-D4 in C-PCM water, in PySCF, 6 runs (2 to 13 atoms): 7 to 275 s each on 4 vCPUs (AMD EPYC).", "search by a learned potential (OrbMol-v2) plus a model of solvation, 3 runs (2 to 8 atoms): 11 to 182 s each on 4 vCPUs (AMD EPYC)."]}